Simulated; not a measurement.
{"formula": "HfTi2O6", "space_group": "C2/m", "property": "effective masses", "method": {"name": "r²SCAN without spin–orbit coupling or phonons, as the bare bands' conductivity masses, averaged over each edge's carriers at 300 K", "program": "The DFT code and BoltzTraP2 26.3.1", "known_error": "In our tests against HSE06 with spin–orbit coupling, r²SCAN's mean masses were 8% off for the electrons of 12 semiconductors and 13% off for the holes of nine, which were mostly too light."}, "notes": ["A carrier's mass is the harmonic mean over directions.", "The distance to the next band is the least at one k-point, among the states within 0.1 eV of the edge.", "Coordinates of k are in the reciprocal axes of the conventional cell.", "The remaining notes are on the crystal's structure and ground state.", "In a wide-gap oxide of Ti, V, Nb, Ta, Mo or W, the gap in r²SCAN is typically 0 to 15% below the measured edge of absorption, by our tests."], "values": {"electron_mass_mₑ": 1.5, "electron_masses_by_direction_mₑ": {"along b": 0.92, "at 28° from the normal to the bc plane": 1.2, "at 28° from c": 9.6}, "electron_density_of_states_mass_mₑ": 2.0, "effective_density_of_conduction_states_at_300_K_per_cm3": 6.9e+19, "conduction_bottom_at": "zone-boundary point k = (1, 0, −0.5)", "distance_to_the_next_conduction_band_eV": 0.31, "hole_mass_mₑ": 1.6, "hole_masses_by_direction_mₑ": {"at 5° from the normal to the ab plane": 0.93, "along b": 2.4, "at 5° from a": 2.5}, "hole_density_of_states_mass_mₑ": 2.0, "effective_density_of_valence_states_at_300_K_per_cm3": 6.8e+19, "valence_top_at": "Γ", "distance_to_the_next_valence_band_eV": 0.2}, "structure": {"cell": {"a": 9.82, "b": 3.623, "c": 6.628, "beta": 118.74}, "sites": [["Hf", "2a", 0, 0, 0], ["Ti", "4i", 0.1775, 0, 0.6224], ["O", "4i", 0.0216, 0, 0.704], ["O", "4i", 0.2775, 0, 0.3984], ["O", "4i", 0.3585, 0, 0.9076]], "relaxed_in": "r²SCAN", "starting_structure": "a calculated one from the Alexandria database"}, "ground_state": {"method": "r²SCAN", "program": "dft", "energy_above_hull_meV_per_atom": 62, "magnetic_order": "none"}, "run_times": {"this_property": ["r²SCAN single point with band energies (9 atoms, 108 k-points, bands at 144 k-points): 15 s on 4 vCPUs (AMD EPYC).", "r²SCAN single point with band energies, 4 runs (9 atoms, 108 k-points): from 5 s (bands at 261 k-points) to 8 s (bands at 320 k-points) on 16 vCPUs (AMD EPYC), summing to 25 s.", "BoltzTraP2, band interpolation and Boltzmann transport (9 atoms, 5 bands, 664 irreducible k-points): 12 s on 4 vCPUs (AMD EPYC).", "Together these used 8.5 vCPU-minutes."]}}